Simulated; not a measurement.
{"step": "CH3C(CH3)N* + O* → CH3C(CH2)N* + OH*", "face": "Co(0001)", "about": "Part of a network of reactions for the thermal atomic layer deposition of Co on itself. The slab was cut from the crystal at rev-vdW-DF2's lattice (a = 2.478, c = 4.003 Å), and is 6.0 Å thick, with its lowest 50% of atoms held. It's a magnet in rev-vdW-DF2, with up to 1.7 μB on an atom, and the learned potentials that proposed its structures take no spin. In rev-vdW-DF2's tests of this slab with Cl, CO and an adatom, a finer k-mesh than the energies' moved an energy of adsorption by up to 0.02 eV (1.2%), a wider cell (where the site was the same) by 0.01 eV (0.7%), and more held layers by 0.02 eV (0.9%), where the percentages are of those energies' mean size. r²SCAN+rVV10 makes the clean slab a stronger magnet than rev-vdW-DF2 does (1.80 μB an atom against 1.67), and can stand apart on it: counted from CH₄ and H₂, it puts a C atom 0.67 eV higher, against at most 0.13 on the pure metals without spin.", "method": "Plane-wave PAW DFT in our DFT code. rev-vdW-DF2 made the structures and vibrations, from starts that learned potentials proposed, and r²SCAN+rVV10, optB88-vdW and RPBE are single points on those structures. optB88-vdW is close kin to rev-vdW-DF2, so their agreement shows little, and RPBE has no dispersion, so it binds large fragments too weakly. A star marks what is adsorbed. Each fragment is alone in its cell on a clean face, where a film that grows is crowded and rough. Energies are electronic, with no zero-point energy unless they say so. The slab is Co64, with its lowest 32 atoms held, in a cell of 0.85 nm² by 22.5 Å, with a dipole correction. Its k-mesh is 2×2 shifted for structures and 3×3 shifted for energies, which are extrapolated from a Gaussian smearing of 0.2 eV. Each energy had a search for lower electronic states. rev-vdW-DF2's also tested for a magnet, and the other methods have spin only where it found one. Wavenumbers are with the slab held still, so by the reduced mass the stretch of a bond to one of its atoms is too low, by up to about half where that atom is much the lighter. Reactants and products are each at their lowest found, and apart, from runs that aren't among those timed here. Atoms count as bonded within 1.22 times the sum of their covalent radii plus 0.1 Å, and hollows of different stacking aren't told apart.", "search": "The learned potential PET-MAD began 18 scans and 40 guesses with the bonds half made, and refined the lowest, which it also tried at 24 other places. Another learned potential climbed from 32 copies of the lowest tops. DFT tried 4 of the lowest paths, and a lower one may exist. Moves between sites and conformers are taken to be faster than the step. One calculator jumped between all these structures, which is the likely cause of any warning on its trajectory's energy.", "known_errors": ["Against 15 barriers of small molecules on Ru, Rh, Ir and NiAl, derived from measurements (three are those of functionals that match molecular beams, one of them RPBE), the mean absolute error was 0.41 eV (46% of the mean size) in rev-vdW-DF2, 0.50 (55%) in r²SCAN+rVV10, 0.35 (39%) in optB88-vdW and 0.16 (18%) in RPBE. On average rev-vdW-DF2 put the 7 from the gas 0.56 eV (77%) too low, the 5 splittings on the surface 0.29 eV (31%) too low and the 3 recombinations 0.28 eV (22%) too high. In rev-vdW-DF2, 29 differences between them of over 0.2 eV (0.87 on average) were 58% off, and 86% had the right sign. So rev-vdW-DF2 missed our pass mark (0.2 eV and 25%, with differences under 50% off and 85% right in sign). RPBE met it. Trends between faces are barely tested. No measured case had a halogen, a precursor or a large ligand, or was on Mo or a silicide.", "A random 162 steps were searched again on PET-MAD alone, about three times as hard and from another seed. In rev-vdW-DF2 its top was over 0.1 eV lower (about 14% of a typical barrier) in 24, and that much higher in 11. Only 10 of the lower ones were converged saddles that lead to the products, and those were at most 0.5 eV lower.", "As a test of the program alone, VASP made r²SCAN+rVV10 single points on the same structures for 1099 steps of smaller fragments without spin. Its barriers differed from our DFT code's by a mean 0.004 eV (0.6% of their mean size), and by at most 0.03."], "outcome": "The top is a saddle that was converged on DFT's forces, with a negative curvature along its mode. DFT relaxations from its two sides gave the structures before and after it. Those could stop at 0.05 eV/Å, so either may be a shelf and no true minimum.", "top_above_the_reactants_eV": {"rev-vdW-DF2": 1.01, "r²SCAN+rVV10": 0.93, "optB88-vdW": 1.03, "RPBE": 1.04, "range": "0.11 eV, 11% of their mean size (0.10 eV without RPBE)"}, "reaction_energy_eV": {"rev-vdW-DF2": 0.24, "r²SCAN+rVV10": -0.11, "optB88-vdW": 0.37, "RPBE": 0.48, "range": "0.59 eV, 197% of their mean size (0.48 eV without RPBE)", "signs": "differ"}, "rates": {"about": "By transition-state theory, at kT/h over the highest in free energy of the top and the two sides, with no tunnelling, diffusion or count of equivalent paths. Where two fragments meet, a constant is per site, and is to be multiplied by both coverages. The adsorbate's atoms vibrate harmonically on a rigid slab, with imaginary modes and those under 50 cm⁻¹ raised to that, which understates the entropy of what is loosely bound.", "°C": [200, 300, 400], "forward": {"rev-vdW-DF2_zero_point_change_to_the_top_eV": -0.14, "rev-vdW-DF2_prefactor_over_the_top_at_300_°C_per_s": "3.4e+12", "log10_rate_constant_per_s": {"rev-vdW-DF2": [3.3, 4.9, 6.1], "r²SCAN+rVV10": [4.2, 5.7, 6.7], "optB88-vdW": [3.0, 4.7, 5.9], "RPBE": [2.9, 4.6, 5.8], "range": [1.3, 1.1, 0.9], "range_without_RPBE": [1.2, 1.0, 0.8]}}, "backward": {"rev-vdW-DF2_zero_point_change_to_the_top_eV": -0.09, "rev-vdW-DF2_prefactor_over_the_top_at_300_°C_per_s": "1.4e+13", "log10_rate_constant_per_s": {"rev-vdW-DF2": [6.0, 7.3, 8.1], "r²SCAN+rVV10": [3.0, 4.8, 6.1], "optB88-vdW": [7.1, 8.2, 8.9], "RPBE": [8.1, 9.0, 9.7], "range": [5.1, 4.2, 3.6], "range_without_RPBE": [4.1, 3.4, 2.8]}}}, "in_rev-vdW-DF2": {"apart": {"CH3C(CH3)N*": "C to 1 Co; N to 3 Co", "O*": "O to 3 Co", "CH3C(CH2)N*": "C to 2 Co; C to 1 Co; N to 3 Co", "OH*": "O to 3 Co"}, "along_the_path": {"before": {"eV_against_the_top_on_the_structures_mesh": -0.92, "parting_C1–H4_Å": 1.1, "forming_H4–O11_Å": 2.53, "bonded": "N to 3 Co; O to 3 Co"}, "top": {"eV_against_the_top_on_the_structures_mesh": 0.0, "parting_C1–H4_Å": 1.5, "forming_H4–O11_Å": 1.16, "bonded": "N to 3 Co; O to 3 Co"}, "after": {"eV_against_the_top_on_the_structures_mesh": -0.29, "parting_C1–H4_Å": 3.04, "forming_H4–O11_Å": 0.97, "bonded": "N to 3 Co; O to 3 Co"}}, "at_the_top": {"bonds_to_the_slab_Å": {"N10–Co(s)": [1.88, 1.92, 1.93], "O11–Co(s)": [1.92, 1.95, 2.02]}, "own_bonds_Å": {"C1–C5": 1.41, "C5–C6": 1.51, "C5–N10": 1.36, "H4–O11": 1.16}, "bader_charge_e": -1.33, "bader_charges_e": {"C1": -0.16, "C5": 0.45, "C6": 0.02, "N10": -1.16, "O11": -1.06}, "work_function_eV": {"clean": 5.21, "with_it": 4.46}, "d_band_centre_of_the_bonded_atoms_when_clean_eV": -1.39, "moment_of_the_cell_μB": {"clean": 106.89, "with_it": 106.1}, "largest_move_of_a_slab_atom_Å": 0.13, "wavenumbers_cm-1": "1177i 76 101 117 185 235 259 300 345 377 456 525 544 587 651 855 912 968 998 1030 1148 1208 1279 1336 1362 1408 1415 1471 2925 2983 2994 3021 3094", "structure_Å": "C1 0.00 0.00 3.05; H2 -0.85 -0.62 2.75; H3 0.00 0.34 4.09; H4 -0.51 1.15 2.24; C5 1.25 -0.31 2.48; C6 2.51 0.06 3.21; H7 3.38 0.07 2.54; H8 2.41 1.03 3.71; H9 2.70 -0.70 3.99; N10 1.36 -0.93 1.27; O11 -0.94 1.80 1.38; Co(s) 0.15 -1.70 0.06; Co(s) 2.68 -1.69 0.11; Co(s) 1.45 0.50 -0.01; Co(s) -2.30 2.61 0.13; Co(s) -1.12 0.44 -0.01; Co(s) 0.22 2.62 0.08"}}, "run_times": ["a search for a fragment's poses with the learned potential PET-MAD (74 atoms): 456 s on 16 vCPUs (AMD EPYC).", "a search for a step's saddles with the learned potential PET-MAD (75 atoms): 2,053 s on 16 vCPUs (Intel Xeon).", "rev-vdW-DF2 search for a saddle and its ends in our DFT code, with the learned potential PET-MAD choosing the steps, 2 runs (75 atoms): 660 to 1,249 s each on 16 vCPUs (AMD EPYC).", "rev-vdW-DF2 relaxation of a slab in our DFT code (64 atoms): 82 s on 16 vCPUs (Intel Xeon).", "rev-vdW-DF2 single point on a slab in our DFT code, with a search for lower electronic states, 3 runs (64 to 75 atoms): 138 to 294 s each on 16 vCPUs (AMD EPYC, Intel Xeon).", "r²SCAN+rVV10 single point on a slab in our DFT code, with a search for lower electronic states, 2 runs (64 to 75 atoms): 241 to 380 s each on 16 vCPUs (AMD EPYC).", "optB88-vdW single point on a slab in our DFT code, with a search for lower electronic states, 2 runs (64 to 75 atoms): 277 to 479 s each on 16 vCPUs (Intel Xeon).", "RPBE single point on a slab in our DFT code, with a search for lower electronic states, 2 runs (64 to 75 atoms): 124 to 147 s each on 16 vCPUs (AMD EPYC).", "searches for saddles and their ends with a learned potential, and not DFT (75 atoms): 22 s on one shared H100.", "rev-vdW-DF2 force constants of an adsorbate by finite differences in our DFT code, 2 runs (75 atoms): 1,334 to 2,192 s each on 16 vCPUs (Intel Xeon)."]}